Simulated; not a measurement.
{"formula": "DyCuS2", "space_group": "Pnma", "property": "phonon spectrum", "method": {"name": "harmonic phonons by finite displacements in r²SCAN", "program": "Our DFT code for the forces and phonopy 4.13 for the interpolation, with our own scripts for the force constants and sums", "known_error": "In our tests of r²SCAN on insulators without moments, the highest optical frequency at Γ, without any longitudinal shift, was typically 1.3% from the measured one (91 crystals) and the entropy at 298 K 1.2% (62), with nine in ten within about 6 and 4%, but one soft polar mode was 30% too low."}, "notes": ["The force constants are from frozen waves at 8 distinct wavevectors, on a superlattice that is at least 7 Å across.", "The LO–TO splitting is from Born charges and ε∞ found by perturbation theory in our DFT code with r²SCAN.", "The optical frequencies at Γ are without the shift of the longitudinal modes.", "On a superlattice under 10 Å across the displacements may be off by 5% or more, since it has few of the long waves on which they rest.", "The sums over the modes are given whether or not the crystal survives to each temperature, and leave out anharmonicity and thermal expansion.", "The sums also lack the part of the 4f electrons that are held in the core.", "An instability between the calculated wavevectors could be missed, as could a weak one to a uniform strain.", "The Debye temperature is that of a Debye spectrum with the same mean frequency, and can lie far from the usual one, which rests on the sound waves.", "The dispersion's lines are in the reciprocal axes of the conventional cell, and run from Γ up to the wave that doubles the primitive cell. A point with * is interpolated, which is least sure for the lowest branches, and can make a real mode imaginary. At ζ = 0 the longitudinal modes have their shift for that direction. On a superlattice under 10 Å across, a low mode with * can be off by half or more, as one was in our test of HfVGe.", "Wavevectors q are in the reciprocal axes of the conventional cell.", "Our tests of these vibrations against measurement had no crystal with a partly filled 4f shell in the core.", "The remaining notes are on the crystal's structure and ground state.", "Dy is calculated as trivalent, with its 4f electrons held in the core, so their moment and levels are left out. Its PAW file is pslibrary's, regenerated with an added f projector that was set by agreement with VASP.", "r²SCAN puts Cu's and Ag's filled d levels too high, so such a compound's gap is typically 0.6 to 1.1 eV too narrow, and can close."], "structure": {"cell": {"a": 13.416, "b": 3.94, "c": 6.238}, "sites": [["Dy", "4c", 0.1342, 0.25, 0.0013], ["Cu", "4c", 0.4567, 0.25, 0.124], ["S", "4c", 0.2973, 0.25, 0.2565], ["S", "4c", 0.4607, 0.25, 0.7467]], "relaxed_in": "r²SCAN", "starting_structure": "a measured one from the Crystallography Open Database"}, "values": {"has_imaginary_modes": false, "highest_frequency_cm-1": 369, "optical_frequencies_at_gamma_cm-1": [34, 53, 62, 63, 67, 69, 70, 76, 77, 78, 81, 81, 86, 92, 92, 100, 105, 124, 130, 140, 147, 194, 200, 205, 213, 214, 228, 230, 233, 237, 239, 240, 240, 241, 241, 242, 245, 251, 270, 315, 316, 323, 326, 346, 368], "highest_longitudinal_frequency_at_gamma_cm-1": 369, "frequencies_at_zone_boundary_cm-1": {"q = (1/2, 0, 0)": [23, 23, 32, 32, 53, 53, 65, 65, 70, 70, 71, 71, 81, 81, 81, 81, 91, 91, 105, 105, 131, 131, 142, 142, 197, 197, 215, 215, 226, 226, 233, 233, 236, 236, 240, 240, 244, 244, 245, 245, 271, 271, 316, 316, 325, 325, 368, 368], "q = (0, 0, 1/2)": [38, 38, 48, 48, 62, 62, 62, 62, 67, 67, 74, 74, 85, 85, 86, 86, 101, 101, 109, 109, 121, 121, 135, 135, 205, 205, 214, 214, 216, 216, 224, 224, 234, 234, 237, 237, 253, 253, 253, 253, 263, 263, 310, 310, 339, 339, 343, 343], "q = (1/2, 0, 1/2)": [38, 38, 52, 52, 56, 56, 62, 62, 67, 67, 74, 74, 85, 85, 86, 86, 101, 101, 109, 109, 122, 122, 134, 134, 205, 205, 215, 215, 216, 216, 223, 223, 234, 234, 240, 240, 250, 250, 253, 253, 265, 265, 310, 310, 341, 341, 341, 341], "q = (0, 1/2, 1/2)": [65, 65, 67, 67, 70, 70, 73, 73, 85, 85, 85, 85, 88, 88, 88, 88, 94, 94, 107, 107, 140, 140, 151, 151, 214, 214, 216, 216, 230, 230, 233, 233, 244, 244, 248, 248, 273, 273, 280, 280, 292, 292, 302, 302, 323, 323, 329, 329], "q = (1/2, 1/2, 1/2)": [67, 67, 67, 67, 71, 71, 71, 71, 85, 85, 85, 85, 88, 88, 88, 88, 100, 100, 100, 100, 146, 146, 146, 146, 215, 215, 215, 215, 231, 231, 231, 231, 246, 246, 246, 246, 277, 277, 277, 277, 296, 296, 296, 296, 326, 326, 326, 326], "q = (0, 1/2, 0)": [67, 67, 68, 68, 69, 69, 75, 75, 80, 80, 84, 84, 86, 86, 88, 88, 101, 101, 111, 111, 139, 139, 150, 150, 213, 213, 222, 222, 232, 232, 233, 233, 255, 255, 261, 261, 269, 269, 275, 275, 293, 293, 301, 301, 323, 323, 328, 328], "q = (1/2, 1/2, 0)": [68, 68, 68, 68, 72, 72, 72, 72, 81, 81, 81, 81, 87, 87, 87, 87, 105, 105, 105, 105, 145, 145, 145, 145, 217, 217, 217, 217, 233, 233, 233, 233, 258, 258, 258, 258, 273, 273, 273, 273, 296, 296, 296, 296, 326, 326, 326, 326]}, "dispersion_cm-1": {"(ζ, 0, 0)": {"ζ = 0": [0, 0, 0, 34, 53, 63, 63, 67, 69, 70, 76, 77, 78, 81, 81, 86, 92, 98, 100, 105, 124, 129, 140, 148, 194, 200, 213, 214, 228, 230, 230, 233, 237, 239, 240, 241, 241, 242, 245, 248, 270, 272, 315, 316, 323, 326, 368, 369], "ζ = 1/4*": [13, 17, 27, 31, 46, 64, 67, 67, 70, 70, 72, 75, 79, 81, 81, 84, 91, 93, 100, 110, 124, 135, 138, 147, 195, 199, 214, 215, 227, 228, 231, 234, 236, 238, 240, 241, 243, 243, 245, 247, 270, 272, 315, 316, 324, 326, 368, 369], "ζ = 1/2": [23, 23, 32, 32, 53, 53, 65, 65, 70, 70, 71, 71, 81, 81, 81, 81, 91, 91, 105, 105, 131, 131, 142, 142, 197, 197, 215, 215, 226, 226, 233, 233, 236, 236, 240, 240, 244, 244, 245, 245, 271, 271, 316, 316, 325, 325, 368, 368]}, "(0, ζ, 0)": {"ζ = 0": [0, 0, 0, 34, 53, 62, 63, 67, 70, 70, 76, 77, 78, 81, 81, 86, 92, 92, 100, 105, 124, 129, 140, 147, 200, 205, 213, 214, 228, 230, 233, 237, 239, 239, 240, 240, 241, 241, 245, 251, 270, 289, 315, 316, 323, 326, 346, 368], "ζ = 1/4*": [40, 46, 60, 65, 69, 71, 74, 74, 74, 77, 78, 80, 88, 88, 88, 91, 99, 107, 114, 116, 127, 127, 128, 136, 209, 211, 219, 221, 229, 232, 233, 240, 244, 246, 250, 251, 254, 255, 259, 270, 283, 287, 308, 309, 322, 324, 334, 344], "ζ = 1/2": [67, 67, 68, 68, 69, 69, 75, 75, 80, 80, 84, 84, 86, 86, 88, 88, 101, 101, 111, 111, 139, 139, 150, 150, 213, 213, 222, 222, 232, 232, 233, 233, 255, 255, 261, 261, 269, 269, 275, 275, 293, 293, 301, 301, 323, 323, 328, 328]}, "(0, 0, ζ)": {"ζ = 0": [0, 0, 0, 34, 53, 62, 63, 67, 69, 70, 76, 78, 78, 81, 81, 86, 92, 92, 102, 105, 125, 129, 140, 147, 194, 200, 205, 213, 228, 230, 233, 235, 237, 240, 240, 241, 241, 242, 245, 251, 251, 287, 315, 316, 323, 343, 346, 368], "ζ = 1/4*": [24, 35, 37, 43, 60, 61, 63, 65, 67, 69, 69, 74, 83, 83, 83, 86, 93, 97, 101, 115, 119, 125, 141, 141, 200, 204, 206, 208, 223, 228, 229, 230, 233, 236, 237, 240, 249, 250, 251, 252, 253, 276, 313, 314, 333, 341, 344, 356], "ζ = 1/2": [38, 38, 48, 48, 62, 62, 62, 62, 67, 67, 74, 74, 85, 85, 86, 86, 101, 101, 109, 109, 121, 121, 135, 135, 205, 205, 214, 214, 216, 216, 224, 224, 234, 234, 237, 237, 253, 253, 253, 253, 263, 263, 310, 310, 339, 339, 343, 343]}}, "density_of_states": {"bin_width_cm-1": 20, "percent_of_modes": [0, 1, 4, 16, 14, 6, 6, 2, 0, 0, 7, 12, 10, 6, 3, 3, 7, 1, 0]}, "mean_frequency_cm-1": 175, "mean_frequency_by_element_cm-1": {"Dy": 104, "Cu": 102, "S": 247}, "debye_temperature_of_the_mean_frequency_K": 336, "widest_gap_cm-1": 43, "branch_groups": [{"branches": 24, "range_cm-1": [0, 151], "kinetic_energy_percent": {"Dy": 46, "Cu": 45}}, {"branches": 20, "range_cm-1": [194, 316], "kinetic_energy_percent": {"S": 90}}, {"branches": 4, "range_cm-1": [322, 369], "kinetic_energy_percent": {"S": 95}}], "zero_point_energy_meV_per_atom": 32.6, "vibrational_free_energy_meV_per_atom": {"50 K": 32, "100 K": 27, "200 K": 7, "298 K": -23, "600 K": -160, "1000 K": -400}, "vibrational_entropy_J_per_K_mol_atoms": {"50 K": 4.6, "100 K": 12.6, "200 K": 25.4, "298 K": 34.4, "600 K": 51.1, "1000 K": 63.7}, "isochoric_heat_capacity_J_per_K_mol_atoms": {"50 K": 8.1, "100 K": 15.2, "200 K": 21.4, "298 K": 23.2, "600 K": 24.5, "1000 K": 24.8}, "isochoric_specific_heat_at_298_K_J_per_g_K": 0.319, "mean_on_site_force_constant_N_per_m": {"Dy": 133, "Cu": 49, "S": 124}, "rms_displacement_along_one_axis_at_298_K_Å": {"Dy": 0.09, "Cu": 0.13, "S": 0.092}, "rms_displacement_along_one_axis_at_0_K_Å": {"Dy": 0.035, "Cu": 0.055, "S": 0.05}, "rms_displacement_by_axis_at_298_K_Å": {"Dy": {"a": 0.089, "b": 0.084, "c": 0.096}, "Cu": {"a": 0.133, "b": 0.139, "c": 0.118}, "S": {"a": 0.093, "b": 0.09, "c": 0.094}}}, "ground_state": {"method": "r²SCAN", "program": "our DFT code", "energy_above_hull_meV_per_atom": 0, "magnetic_order_without_4f_moments": "none"}, "notes_on_the_results": {"notes": ["The zone's boundary is listed only where a wave doubles the cell. The softest mode there has 55% of its kinetic energy on Dy, 24% on Cu and 20% on S, and moves the atoms mostly along b."]}, "run_times": {"this_property": ["Our DFT code, r²SCAN single point (16 atoms, 96 k-points): 25 s on 4 vCPUs (AMD EPYC).", "Our DFT code, r²SCAN single point, 64 runs: from 16 s (16 atoms, 96 k-points) to 50 s (32 atoms, 48 k-points) on 16 vCPUs (AMD EPYC), summing to 37 min.", "Our DFT code, r²SCAN DFPT permittivity and Born charges with their ground state (16 atoms, 48 k-points, 384-point k-mesh for the field's response in a reduced basis): 3.6 min on 16 vCPUs (AMD EPYC).", "phonopy, phonon spectrum and thermal properties from given force constants (16 atoms): 3 s on 4 vCPUs (AMD EPYC).", "phonopy, phonon density of states from given force constants (16 atoms): 2 s on 4 vCPUs (AMD EPYC).", "phonopy, phonon dispersion from given force constants (16 atoms): 1 s on 4 vCPUs (AMD EPYC).", "Together these used 11 vCPU-hours."]}}